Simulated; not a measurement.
{"formula": "ScZrAs2", "space_group": "I4_1/amd", "property": "plasma frequency and Fermi velocity", "method": {"name": "r²SCAN", "program": "The DFT code and BoltzTraP2 26.3.1", "known_error": "In our tests on 28 metals, its plasma frequencies missed the measured ones by 13% in the median and were mostly too high, most of all in the magnets Fe and FeSn, at 1.7 and 2.6 times the measured."}, "notes": ["BoltzTraP2 interpolated the bands from 153 irreducible k-points. The sums over the Fermi surface are at 300 K, without spin–orbit coupling. The plasma frequency is Drude's, unscreened. All electrons are taken to have one mean free path λ, which isn't calculated. Correlations that make electrons heavier are left out."], "values": {"plasma_frequency_eV": 4.45, "rms_fermi_velocity_1e5_m_per_s": 6.13, "resistivity_times_mean_free_path_1e-16_ohm_m2": 16.4, "lowest_plasma_frequency_eV": 3.47, "highest_plasma_frequency_eV": 4.87, "resistivity_times_mean_free_path_along_best_axis_1e-16_ohm_m2": 14.2, "resistivity_times_mean_free_path_along_worst_axis_1e-16_ohm_m2": 23.8}, "structure": {"origin_choice": 2, "cell": {"a": 5.451, "c": 10.944}, "sites": [["Sc", "4a", 0, 0.75, 0.125], ["Zr", "4b", 0, 0.25, 0.375], ["As", "8e", 0, 0.25, 0.1235]], "relaxed_in": "r²SCAN", "starting_structure": "a calculated one, made by putting other elements into a structure from the Materials Project or the Crystallography Open Database and relaxing it with the learned potential PET-OMat"}, "ground_state": {"method": "r²SCAN", "program": "dft", "energy_above_hull_meV_per_atom": 12, "magnetic_order": "none"}, "notes_on_the_results": {"notes": ["The plasma frequency is 4.87 eV in the ab plane and 3.47 along c, with a root mean square of 4.45. On their own k-mesh, these sums have 0.41 states per eV and atom at the Fermi level.", "The resistivity times λ is 14.2 × 10⁻¹⁶ Ω m² in the ab plane and 23.8 along c, with a harmonic mean of 16.4."]}, "run_times": {"this_property": ["r²SCAN single point with band energies, 2 runs (8 atoms, 245 k-points): 12 s (bands at 50 k-points) and 18 s (bands at 153 k-points) on 4 vCPUs (AMD EPYC).", "r²SCAN single point with band energies (8 atoms, 245 k-points, bands at 320 k-points): 13 s on 16 vCPUs (AMD EPYC).", "BoltzTraP2, band interpolation and Boltzmann transport, 2 runs (8 atoms, 8 bands): 10 s (50 irreducible k-points) and 11 s (153 irreducible k-points) on 4 vCPUs (AMD EPYC).", "Together these used 6.9 vCPU-minutes."]}}